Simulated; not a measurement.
{"formula": "PbInCl3", "space_group": "R-3", "property": "electric field gradients and quadrupole couplings", "method": {"name": "r²SCAN+rVV10", "program": "dft", "known_error": "In our tests on 74 crystals, 83 quadrupole couplings of various elements lay typically 10% from the measured ones, and within 25% four times in five, though small ones can be far off."}, "notes": ["The gradients are for atoms at rest. Vzz is the tensor's principal value of largest size. A coupling is the size of eQVzz/h, for the isotope's tabulated quadrupole moment Q (Stone, IAEA, INDC(NDS)-0833, 2021).", "Spin–orbit coupling is left out, which can move the gradients at and beside Pb and In. In our tests it moved some heavy elements' by next to nothing, and Bi's in Bi₂Se₃ by over half.", "We haven't compared a gradient at Pb with measurement, so the known error doesn't cover it.", "The remaining notes are on the crystal's structure and ground state.", "Without spin–orbit coupling, the gap in r²SCAN+rVV10 of a halide of Tl or Pb is typically about 10% too narrow.", "With spin–orbit coupling a gap in r²SCAN+rVV10 is usually too narrow, so it needn't be nearer the real one than the gap without."], "caution": "Some of these results are doubtful; see the notes after them.", "structure": {"cell": {"a": 7.922, "c": 16.548}, "sites": [["Pb", "6c", 0, 0, 0.146], ["In", "6c", 0, 0, 0.3926], ["Cl", "18f", 0.0528, 0.4185, 0.4088]], "relaxed_in": "r²SCAN+rVV10", "starting_structure": "a calculated one from the Alexandria database"}, "values": {"sites": {"Pb": {"Vzz_1e21_V_per_m2": -5.8, "asymmetry": 0.0}, "In": {"Vzz_1e21_V_per_m2": -2.7, "asymmetry": 0.0, "isotope": "115In", "quadrupole_coupling_size_MHz": 50.4, "highest_NQR_line_MHz": 8.4}, "Cl": {"Vzz_1e21_V_per_m2": 4.42, "asymmetry": 0.81, "Vzz_axis": "at 25° to its shortest bond (to Pb)", "isotope": "35Cl", "quadrupole_coupling_size_MHz": 8.74, "highest_NQR_line_MHz": 4.83}}}, "ground_state": {"method": "r²SCAN+rVV10", "program": "dft", "energy_above_hull_meV_per_atom": 62, "magnetic_order": "none"}, "notes_on_the_results": {"notes": ["By Löwdin's projections, Cl's p orbital along the axis of Vzz holds 1.76 electrons, and the two across it 1.84 each on average. These counts move charge from anions to cations, so they compare only between sites with like neighbours, and to about 0.03 electron. In our tests an imbalance of under 0.2 electron followed the gradient poorly.", "Where the asymmetry is near 1, Vzz's sign and axis say little.", "The remaining notes are on the crystal's structure and ground state.", "The crystal's relaxation moved far from the starting structure.", "Another structure of this formula, one from the Materials Project in space group Cmcm, lies 14 meV per atom below the crystal."]}, "run_times": {"this_property": ["r²SCAN+rVV10 single point with electric field gradients (10 atoms, 162 k-points): 36 s on 4 vCPUs (Intel Xeon).", "r²SCAN+rVV10 single point (10 atoms, 162 k-points): 38 s on 4 vCPUs (Intel Xeon).", "Together these used 4.9 vCPU-minutes."]}}